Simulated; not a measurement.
{"formula": "CuCoFeF6", "space_group": "P4_2nm", "property": "band gap", "method": {"name": "HSE06, without phonons or spin–orbit coupling", "program": "dft", "known_error": "In our tests on 44 magnetic insulators of 3d metals, HSE06 missed the measured gap, mostly an edge of absorption, by 0.7 eV on average, and was usually too wide."}, "notes": ["HSE06 can hold up moments and open a false gap in a compound that is really a metal, as many with one d electron or a mixed valence are.", "Coordinates of k are in the reciprocal axes of the conventional cell.", "The remaining notes are on the crystal's structure and ground state.", "r²SCAN+U can choose the wrong magnetic order, or give one to a crystal that really has none."], "caution": "The crystal's structure or ground state is in some doubt; see the notes after the results.", "structure": {"cell": {"a": 4.631, "c": 9.775}, "sites": [["Cu", "2a", 0, 0, 0], ["Co", "2a", 0, 0, 0.3337], ["Fe", "2a", 0, 0, 0.6667], ["F", "4c", 0.1983, 0.1983, 0.1699], ["F", "4c", 0.2036, 0.2036, 0.4985], ["F", "4c", 0.1984, 0.1984, 0.8316]], "relaxed_in": "r²SCAN+U (U = 2.3 eV on Co and 2.5 eV on Fe)", "starting_structure": "a calculated one from the Alexandria database"}, "values": {"band_gap_eV": 1.32, "gap_type": "direct", "valence_top_at": "A", "conduction_bottom_at": "A", "least_direct_gap_eV": 1.32, "sizes_of_the_largest_moments_within_atomic_spheres_μB": {"Fe": 3.46, "Co": 2.62, "Cu": 0.82}}, "ground_state": {"method": "r²SCAN+U", "program": "dft", "energy_above_hull_meV_per_atom": 27, "band_gap_eV": 0.3, "magnetic_order": "ferrimagnetic", "kind_of_order_is_decided_in_this_method": false}, "notes_on_the_results": {"notes": ["Both edges belong to the minority spin.", "The valence bands are as high at a point near k = (0.5, 0.22, 0.5), to within 0.01 eV.", "The remaining notes are on the crystal's structure and ground state.", "The magnetic order is undecided, since the lowest states are too close to rank with confidence."]}, "run_times": {"this_property": ["HSE06 single point with band energies, 2 runs (18 atoms, 75 k-points, spin-polarised): 60 s (bands at 7 k-points) and 78 s (bands at 5 k-points) on 16 vCPUs (AMD EPYC)."]}}